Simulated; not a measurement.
{"formula": "EuAg4Sb2", "space_group": "R-3m", "property": "plasma frequency and Fermi velocity", "method": {"name": "r²SCAN", "program": "The DFT code and BoltzTraP2 26.3.1", "known_error": "In our tests on 28 metals, its plasma frequencies missed the measured ones by 13% in the median and were mostly too high, most of all in the magnets Fe and FeSn, at 1.7 and 2.6 times the measured."}, "notes": ["BoltzTraP2 interpolated the bands from 144 irreducible k-points. The sums over the Fermi surface are at 300 K, without spin–orbit coupling. The plasma frequency is Drude's, unscreened. All electrons are taken to have one mean free path λ, which isn't calculated. Correlations that make electrons heavier are left out.", "These are the figures of the magnetic order that is given, and can change much with that order.", "The remaining notes are on the crystal's structure and ground state.", "r²SCAN puts Eu's filled 4f levels too high, which narrows the gap of a compound of divalent Eu or closes it, and its volume can be 5% too small.", "r²SCAN can choose the wrong magnetic order in a metal."], "structure": {"cell": {"a": 4.72, "c": 24.763}, "sites": [["Eu", "3a", 0, 0, 0], ["Ag", "6c", 0, 0, 0.1439], ["Ag", "6c", 0, 0, 0.435], ["Sb", "6c", 0, 0, 0.2585]], "relaxed_in": "r²SCAN", "starting_structure": "a measured one from the Crystallography Open Database"}, "values": {"plasma_frequency_eV": 2.79, "rms_fermi_velocity_1e5_m_per_s": 5.42, "resistivity_times_mean_free_path_1e-16_ohm_m2": 37.0, "lowest_plasma_frequency_eV": 2.71, "highest_plasma_frequency_eV": 2.96, "resistivity_times_mean_free_path_along_best_axis_1e-16_ohm_m2": 35.4, "resistivity_times_mean_free_path_along_worst_axis_1e-16_ohm_m2": 37.8, "spin_polarisation_of_current_percent": 16}, "ground_state": {"method": "r²SCAN", "program": "dft", "energy_above_hull_meV_per_atom": 4, "magnetic_order": "ferromagnetic"}, "notes_on_the_results": {"notes": ["The plasma frequency is 2.71 eV in the ab plane and 2.96 along c, with a root mean square of 2.79.", "The resistivity times λ is 37.8 × 10⁻¹⁶ Ω m² in the ab plane and 35.4 along c, with a harmonic mean of 37.0.", "The mean plasma frequency is 2.12 eV for the majority spin and 1.82 eV for the minority spin, which add in squares. In these sums the two spins have 0.17 and 0.07 states per eV and atom, with root-mean-square velocities of 4.86 and 6.62 × 10⁵ m/s. With one relaxation time, the current's spin polarisation is 16%, in favour of the majority spin.", "The remaining notes are on the crystal's structure and ground state.", "Spin–orbit coupling takes the ground state's density of states at the Fermi level from 0.24 to 0.29 per eV per atom."]}, "run_times": {"this_property": ["r²SCAN single point with band energies, 3 runs (7 atoms, 784 k-points, spin-polarised): from 20 s (bands at 58 k-points) to 25 s (bands at 320 k-points) on 16 vCPUs (AMD EPYC), summing to 69 s.", "BoltzTraP2, band interpolation and Boltzmann transport, 2 runs (7 atoms, 11 bands): 11 s (58 irreducible k-points) and 11 s (144 irreducible k-points) on 4 vCPUs (AMD EPYC).", "Together these used 20 vCPU-minutes."]}}